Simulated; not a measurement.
{"formula": "SrPd3Ga4", "space_group": "P4/mmm", "property": "orbital make-up of the electronic states", "method": {"name": "r²SCAN, with Löwdin's projections of the states", "program": "our DFT code", "known_error": "In our tests on 61 crystals, our DFT code and VASP agreed within 0.05 eV on a centre and 1 point on a share nine times in ten, but another choice of orbitals often changes a share by 10 to 60% of itself, and typically moves a centre by 0.1 eV, or by 0.3 for an early metal's d and 0.7 for a metal's p."}, "notes": ["Our DFT code projects the states on free atoms' orbitals, made orthogonal by Löwdin's method, and our own script averages over energy, so counts and shares are approximate.", "A shell's centre is the mean energy of the middle 80% of its filled states, over all its element's atoms, and its marks are the means around their 10% and 90% points. Its count includes its share of the bonds, so a formally empty shell has one too.", "Energies are from the Fermi level, and states are counted down to −12 eV, or −17 for Ga 4s and Ga 4p. A shell may have gaps between its marks, so its centre is a mean and needn't be a level. Weight in a distant band can pull a mark far out, and the centre too.", "Densities of states are of both spins, and are converged to about 5%, except beside narrow peaks and in dips. Those at the Fermi level are averaged over about 0.1 eV, so beside a steep edge they take in its tail.", "The rest of the states lies in shells that aren't named, such as most elements' outer s, or in no orbital, as between the atoms. Most metals' empty p shells aren't projected on, so their neighbours' counts and shares take in part of that weight.", "The empty d shell of Sr is projected on for the shares, and not for the counts.", "The d shell of Sr is wide enough to take in part of the neighbours' states, so its weight at the Fermi level can be too high."], "values": {"filled_shells": {"Pd 4d": {"electrons_per_atom": 9.3, "centre_eV": -3.48, "lower_mark_eV": -5.0, "upper_mark_eV": -2.1}, "Ga 4s": {"electrons_per_atom": 1.2, "centre_eV": -6.39, "lower_mark_eV": -9.0, "upper_mark_eV": -1.3}, "Ga 4p": {"electrons_per_atom": 2.1, "centre_eV": -3.24, "lower_mark_eV": -7.4, "upper_mark_eV": -0.5}}, "states_at_the_fermi_level_per_eV_per_atom": 0.4, "mean_states_per_eV_per_atom_in_ranges_from_the_fermi_level": {"−1.5 to 0 eV": 0.42, "−0.3 to 0 eV": 0.42, "0 to 0.3 eV": 0.38, "0 to 1.5 eV": 0.39}, "shares_at_the_fermi_level_percent": {"Ga 4p": 49, "Pd 4d": 21, "Sr 4d": 11, "Ga 4s": 10, "the rest": 9}, "states_at_the_fermi_level_per_eV_per_atom_of_its_element": {"Sr 4d": 0.35, "Pd 4d": 0.23, "Ga 4s": 0.077, "Ga 4p": 0.39}}, "structure": {"cell": {"a": 4.332, "c": 8.168}, "sites": [["Sr", "1a", 0, 0, 0], ["Pd", "1b", 0, 0, 0.5], ["Pd", "2h", 0.5, 0.5, 0.1697], ["Ga", "4i", 0, 0.5, 0.3285]], "relaxed_in": "r²SCAN", "starting_structure": "a calculated one from the Alexandria database"}, "ground_state": {"method": "r²SCAN", "program": "our DFT code", "energy_above_hull_meV_per_atom": 99, "magnetic_order": "none"}, "notes_on_the_results": {"notes": ["Within 1.5 eV of the Fermi level the density of states, per eV and atom and averaged over about 0.1 eV, is highest (0.50) at −0.75 eV. Within 1.5 eV of the Fermi level it is lowest (0.35) at +1.00 eV."]}, "run_times": {"this_property": ["Our DFT code, r²SCAN single point with density of states, 2 runs (8 atoms, 320 k-points, 1,800-point k-mesh for the density of states): 29 to 43 s each on 4 vCPUs (AMD EPYC).", "Of these, the runs added for the analysis of the shells (methods run: r²SCAN) used 1.9 vCPU-minutes.", "Of these, the runs added for the analysis of the Fermi level (methods run: r²SCAN) used 2.9 vCPU-minutes.", "A calculation may also rest on runs that weren't added for it."]}}